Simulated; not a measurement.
{"formula": "LaTi2Pt2", "space_group": "I4/mmm", "property": "plasma frequency and Fermi velocity", "method": {"name": "r²SCAN", "program": "The DFT code and BoltzTraP2 26.3.1", "known_error": "In our tests on 28 metals, its plasma frequencies missed the measured ones by 13% in the median and were mostly too high, most of all in the magnets Fe and FeSn, at 1.7 and 2.6 times the measured."}, "notes": ["BoltzTraP2 interpolated the bands from 180 irreducible k-points. The sums over the Fermi surface are at 300 K, without spin–orbit coupling. The plasma frequency is Drude's, unscreened. All electrons are taken to have one mean free path λ, which isn't calculated. Correlations that make electrons heavier are left out."], "values": {"plasma_frequency_eV": 4.29, "rms_fermi_velocity_1e5_m_per_s": 4.23, "resistivity_times_mean_free_path_1e-16_ohm_m2": 11.7, "lowest_plasma_frequency_eV": 3.79, "highest_plasma_frequency_eV": 4.52, "resistivity_times_mean_free_path_along_best_axis_1e-16_ohm_m2": 10.7, "resistivity_times_mean_free_path_along_worst_axis_1e-16_ohm_m2": 14.7}, "structure": {"cell": {"a": 4.411, "c": 10.653}, "sites": [["La", "2a", 0, 0, 0], ["Ti", "4d", 0, 0.5, 0.25], ["Pt", "4e", 0, 0, 0.3723]], "relaxed_in": "r²SCAN", "starting_structure": "a calculated one from the Alexandria database"}, "ground_state": {"method": "r²SCAN", "program": "dft", "energy_above_hull_meV_per_atom": 36, "magnetic_order": "none"}, "notes_on_the_results": {"notes": ["The plasma frequency is 4.52 eV in the ab plane and 3.79 along c, with a root mean square of 4.29. On their own k-mesh, these sums have 0.81 states per eV and atom at the Fermi level.", "The resistivity times λ is 10.7 × 10⁻¹⁶ Ω m² in the ab plane and 14.7 along c, with a harmonic mean of 11.7."]}, "run_times": {"this_property": ["r²SCAN single point with band energies, 3 runs (5 atoms, 512 k-points): from 15 s (bands at 180 k-points) to 30 s (bands at 320 k-points) on 4 vCPUs (AMD EPYC), summing to 61 s.", "BoltzTraP2, band interpolation and Boltzmann transport, 2 runs (5 atoms, 3 bands): 4 s (89 irreducible k-points) and 4 s (180 irreducible k-points) on 4 vCPUs (AMD EPYC).", "Together these used 4.6 vCPU-minutes."]}}